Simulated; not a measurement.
{"formula": "NaMnInCl6", "space_group": "P4_2nm", "property": "electric field gradients and quadrupole couplings", "method": {"name": "r²SCAN+U+rVV10 (U = 1.7 eV on Mn)", "program": "dft", "known_error": "In our tests on 74 crystals, none a known magnet or with a U, 83 quadrupole couplings lay typically 10% from the measured ones, but small ones can be far off, and in four salts with nearly degenerate d orbitals Fe's Mössbauer splittings were mostly 1.6 to 3 times too large."}, "notes": ["The gradients are for atoms at rest. Vzz is the tensor's principal value of largest size. A coupling is the size of eQVzz/h, for the isotope's tabulated quadrupole moment Q (Stone, IAEA, INDC(NDS)-0833, 2021). A site's number counts its element's sites in the structure's order.", "Spin–orbit coupling is left out, which can move the gradients at and beside In. In our tests it moved some heavy elements' by next to nothing, and Bi's in Bi₂Se₃ by over half.", "The gradients are those of the magnetic state, whose order, uneven filling of the orbitals or slight distortion can give a site a gradient or an asymmetry that the structure's symmetry forbids. Where it makes a site's atoms differ, the largest is given. An NQR line leaves out the hyperfine field of that order, which would split it.", "The remaining notes are on the crystal's structure and ground state.", "In our tests on five chlorides and bromides, the gap in r²SCAN with a U was up to 1.5 eV too narrow.", "r²SCAN+U+rVV10 can choose the wrong magnetic order, or give one to a crystal that really has none."], "caution": "Some of these results are doubtful; see the notes after them.", "structure": {"cell": {"a": 6.12, "c": 11.55}, "sites": [["Na", "2a", 0, 0, 0], ["Mn", "2a", 0, 0, 0.3315], ["In", "2a", 0, 0, 0.6669], ["Cl", "4c", 0.1884, 0.1884, 0.4996], ["Cl", "4c", 0.2059, 0.2059, 0.1747], ["Cl", "4c", 0.2039, 0.2039, 0.8233]], "relaxed_in": "r²SCAN+U+rVV10 (U = 1.7 eV on Mn)", "starting_structure": "a calculated one from the Alexandria database"}, "values": {"sites": {"Na": {"Vzz_1e21_V_per_m2": 0.079, "asymmetry": 0.74, "isotope": "23Na", "quadrupole_coupling_size_MHz": 0.2, "highest_NQR_line_MHz": 0.109}, "Mn": {"Vzz_1e21_V_per_m2": 0.9, "asymmetry": 0.7, "isotope": "55Mn", "quadrupole_coupling_size_MHz": 7.2, "highest_NQR_line_MHz": 2.0}, "In": {"Vzz_1e21_V_per_m2": -2.21, "asymmetry": 0.77, "isotope": "115In", "quadrupole_coupling_size_MHz": 41.2, "highest_NQR_line_MHz": 6.53}, "Cl1": {"Vzz_1e21_V_per_m2": 10.4, "asymmetry": 0.93, "Vzz_axis": "at 15° to its shortest bond (to In)", "isotope": "35Cl", "quadrupole_coupling_size_MHz": 20.6, "highest_NQR_line_MHz": 11.7}, "Cl2": {"Vzz_1e21_V_per_m2": 13.7, "asymmetry": 0.5, "Vzz_axis": "towards a neighbouring In", "isotope": "35Cl", "quadrupole_coupling_size_MHz": 27.1, "highest_NQR_line_MHz": 14.1}, "Cl3": {"Vzz_1e21_V_per_m2": 13.9, "asymmetry": 0.54, "Vzz_axis": "towards a neighbouring In", "isotope": "35Cl", "quadrupole_coupling_size_MHz": 27.4, "highest_NQR_line_MHz": 14.4}}}, "ground_state": {"method": "r²SCAN+U+rVV10", "program": "dft", "energy_above_hull_meV_per_atom": 25, "magnetic_order": "antiferromagnetic"}, "notes_on_the_results": {"notes": ["By Löwdin's projections, Cl1's p orbital along the axis of Vzz holds 1.72 electrons, and the two across it 1.91 each on average; Cl2's p orbital along the axis of Vzz holds 1.71 electrons, and the two across it 1.93 each on average; Cl3's p orbital along the axis of Vzz holds 1.71 electrons, and the two across it 1.93 each on average. These counts move charge from anions to cations, so they compare only between sites with like neighbours, and to about 0.03 electron. In our tests such counts followed large changes of a gradient, but not always those of about 10%.", "Where the asymmetry is near 1, Vzz's sign and axis say little."]}, "run_times": {"this_property": ["r²SCAN+U+rVV10 single point with electric field gradients (36 atoms, 64 k-points, spin-polarised): 54 s on 16 vCPUs (AMD EPYC).", "r²SCAN+U+rVV10 single point (36 atoms, 64 k-points, spin-polarised): 70 s on 16 vCPUs (AMD EPYC).", "Together these used 33 vCPU-minutes."]}}